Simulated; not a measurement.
{"material": "amorphous Si₅₁C₂₁N₁₅H₁₃ at 2.253 g/cm³", "family": "covalent amorphous films", "design": {"base": "Si", "second": "C", "second_percent": 21, "third": "N", "third_percent": 15, "fourth": "H", "fourth_percent": 13, "packing": 89}, "nominal_atomic_percent": {"C": 21.0, "H": 13.0, "N": 15.0, "Si": 51.0}, "method": "One cell of this glass, which learned potentials quenched from the melt and DFT then relaxed. One cell's values scatter about the glass's. Springs hindered gas molecules from forming while it was hot, and where there is Si they also hinder any O from bonding to C or H. The density is an input. So fast a quench leaves far more dangling bonds than a real film has, and the composition may really crystallise or unmix. VASP then calculated the cells in r²SCAN+rVV10 at one k-point, without spin. A cell counts as relaxed if no force is over 0.15 eV/Å. A learned potential proposes how the ions follow a strain or a field, and directions in which it slides are pinned. That can leave one cell's modulus a fifth too high. The moduli are Voigt's averages, an upper bound. Neighbours are counted within 0.4 Å of the sum of their covalent radii but not across four-membered rings, and their means are over the atoms other than hydrogen. The mean bond length averages each kind of bond's median, and leaves out bonds to hydrogen. The formation energy is from the elements' crystals and molecules, whose runs had their own cutoff and k-meshes, with no correction. The electrons' responses are plain r²SCAN's. The spectrum is of independent electrons on a finer mesh, with the empty bands raised by HSE06's shift. The index is at 633 nm, from ε∞ in a finite field, with that spectrum's dispersion. A defect's absorption can pull a cell's index below √ε∞.", "check_against_measurements": {"summary": "Against measurements on deposited films, at their measured densities, this method's mean error, and its root-mean-square error in a change, were: Young's modulus 15% high and 31% (9 cases, and 4 with no value); index 31% high and 76% (10 cases, and 7 with no value); dielectric constant κ 4% low and 23% (13 cases, and 1 with no value). Over amorphous materials of all sorts, they were 1% high and 2% for 50 bond lengths, and 1% high and 13% for 53 coordination numbers. The index did no better than predicting no change. No formation energy or thermal conductivity was compared.", "properties": {"Young's modulus": {"bar": "missed, with an error in a change of 31%, against a bar of 22% and 143% for predicting no change", "least_change_taken_as_resolved": "37%"}, "dielectric constant κ": {"bar": "missed, with an error in a change of 23%, against a bar of 15% and 40% for predicting no change", "least_change_taken_as_resolved": "27%"}, "mean bond length": {"bar": "missed, with an error in a change of 2.7% among films, against a bar of 2% and 22% for predicting no change", "least_change_taken_as_resolved": "4%"}, "mean coordination number": {"bar": "missed, with an error in a change of 13% (15% among films), against a bar of 10% and 69% for predicting no change", "least_change_taken_as_resolved": "17%"}}, "failed": {"refractive index": "an error in a change of 76%, against a bar of 3.5% and 18% for predicting no change"}}, "atoms_in_the_cell": {"C": 23, "H": 14, "N": 16, "Si": 55}, "density_g_per_cm3": 2.253, "youngs_modulus_gpa": 146.009, "mean_coordination": 3.766, "mean_bond_length_angstrom": 1.961, "formation_energy_ev_per_atom": -0.116, "pressure_gpa": -4.958, "static_dielectric_constant": 10.808, "refractive_index": 2.736, "bulk_modulus_gpa": 71.016, "shear_modulus_gpa": 63.08, "electronic_dielectric_constant": 6.992, "hse06_gap_between_levels_at_gamma_ev": 0.833, "failures": [], "structure_from_the_learned_potential": {"cubic_cell_side_angstrom": 11.492, "positions_angstrom": {"C": [[0.875, 8.147, 7.613], [10.592, 5.439, 7.665], [7.465, 9.376, 2.083], [8.181, 3.825, 11.239], [7.378, 4.754, 2.632], [9.271, 4.844, 5.192], [7.849, 6.305, 9.355], [10.201, 10.294, 7.745], [10.605, 7.635, 9.79], [10.577, 2.357, 7.246], [0.575, 6.67, 0.966], [8.9, 10.259, 4.764], [1.921, 3.677, 6.254], [1.829, 8.731, 2.915], [0.743, 6.5, 5.183], [6.718, 6.157, 6.431], [7.961, 7.463, 3.907], [8.899, 6.869, 0.753], [7.174, 0.805, 6.316], [8.354, 1.985, 3.815], [7.832, 3.582, 7.914], [8.281, 9.305, 10.136], [5.831, 9.72, 4.938]], "H": [[0.274, 9.359, 0.691], [2.213, 8.58, 0.251], [3.224, 4.814, 9.37], [3.817, 5.845, 2.42], [2.952, 10.456, 11.243], [3.496, 8.702, 8.143], [6.027, 1.639, 8.624], [2.076, 2.288, 1.687], [11.081, 0.764, 9.408], [11.075, 11.113, 3.302], [6.598, 8.433, 8.054], [10.799, 2.527, 10.882], [10.902, 10.247, 10.329], [7.683, 9.506, 7.024]], "N": [[6.157, 7.565, 11.409], [5.042, 6.662, 9.007], [4.53, 9.11, 1.36], [6.588, 3.546, 5.236], [3.852, 4.984, 4.888], [2.889, 8.58, 5.589], [10.2, 4.334, 1.363], [9.525, 7.695, 6.364], [0.196, 9.421, 5.261], [4.831, 4.244, 7.376], [10.524, 5.106, 10.305], [10.455, 8.614, 2.761], [8.457, 0.75, 9.051], [5.728, 0.935, 3.74], [4.421, 2.022, 5.82], [2.979, 6.274, 7.178]], "Si": [[10.569, 9.89, 3.977], [0.881, 7.324, 9.294], [1.835, 3.479, 2.566], [9.078, 9.438, 6.498], [9.561, 3.987, 6.979], [8.735, 0.674, 5.046], [0.459, 8.402, 1.805], [9.662, 6.213, 9.043], [11.052, 1.4, 5.662], [9.992, 9.382, 9.533], [0.919, 2.782, 7.672], [0.141, 5.102, 2.042], [7.041, 1.43, 2.673], [3.539, 9.21, 2.779], [6.38, 3.029, 11.241], [4.449, 8.401, 4.778], [11.138, 6.979, 6.66], [4.022, 5.467, 8.317], [5.936, 10.817, 6.458], [10.062, 0.679, 8.343], [2.65, 7.978, 7.181], [0.362, 9.867, 6.98], [3.886, 4.502, 3.063], [4.658, 7.585, 10.475], [7.448, 4.426, 9.626], [5.299, 6.262, 5.047], [6.072, 1.87, 5.191], [8.042, 3.752, 4.18], [0.823, 3.165, 4.688], [1.53, 0.459, 6.887], [2.18, 5.485, 5.854], [10.006, 3.701, 11.254], [7.37, 1.674, 8.008], [3.726, 0.424, 5.992], [8.881, 8.043, 2.3], [2.186, 7.187, 11.269], [6.56, 6.971, 8.143], [7.429, 9.306, 4.008], [7.555, 11.098, 1.213], [8.42, 6.579, 5.488], [6.029, 8.218, 1.532], [7.78, 7.627, 10.79], [11.078, 5.162, 4.349], [0.394, 4.937, 8.982], [6.002, 3.567, 2.05], [8.553, 5.016, 1.235], [1.428, 8.334, 4.618], [5.866, 0.358, 11.194], [3.807, 3.55, 6.144], [6.587, 6.427, 3.125], [4.702, 11.034, 4.038], [10.577, 6.667, 11.379], [4.339, 9.914, 11.266], [6.506, 4.342, 6.787], [7.766, 11.031, 10.213]]}}, "structure_relaxed_by_dft": {"cubic_cell_side_angstrom": 11.492, "positions_angstrom": {"C": [[0.882, 8.152, 7.628], [10.592, 5.422, 7.647], [7.48, 9.382, 2.072], [8.156, 3.811, 11.249], [7.36, 4.762, 2.631], [9.268, 4.854, 5.191], [7.838, 6.296, 9.349], [10.203, 10.303, 7.746], [10.594, 7.615, 9.78], [10.556, 2.335, 7.261], [0.572, 6.666, 0.944], [8.91, 10.258, 4.765], [1.925, 3.671, 6.265], [1.825, 8.669, 2.919], [0.747, 6.488, 5.194], [6.717, 6.174, 6.444], [7.966, 7.457, 3.904], [8.895, 6.858, 0.745], [7.22, 0.814, 6.301], [8.334, 2.001, 3.813], [7.829, 3.585, 7.912], [8.284, 9.285, 10.084], [5.833, 9.731, 4.916]], "H": [[0.294, 9.372, 0.683], [2.208, 8.616, 0.247], [3.249, 4.796, 9.408], [3.856, 5.853, 2.407], [2.864, 10.465, 11.323], [3.51, 8.724, 8.151], [6.004, 1.674, 8.57], [2.006, 2.35, 1.663], [11.079, 0.736, 9.425], [11.099, 11.107, 3.301], [6.569, 8.464, 8.066], [10.76, 2.465, 10.886], [10.937, 10.217, 10.32], [7.68, 9.494, 7.032]], "N": [[6.163, 7.6, 11.405], [5.04, 6.672, 9.027], [4.519, 9.095, 1.389], [6.596, 3.582, 5.246], [3.865, 4.987, 4.894], [2.893, 8.549, 5.592], [10.2, 4.325, 1.364], [9.527, 7.694, 6.372], [0.208, 9.414, 5.267], [4.832, 4.253, 7.383], [10.514, 5.074, 10.29], [10.461, 8.602, 2.764], [8.442, 0.754, 9.053], [5.756, 0.945, 3.737], [4.465, 2.037, 5.807], [2.977, 6.276, 7.212]], "Si": [[10.582, 9.885, 3.978], [0.874, 7.309, 9.3], [1.833, 3.505, 2.592], [9.083, 9.442, 6.502], [9.544, 3.978, 6.973], [8.742, 0.674, 5.029], [0.452, 8.404, 1.797], [9.651, 6.193, 9.029], [11.059, 1.406, 5.647], [10.002, 9.367, 9.525], [0.898, 2.795, 7.701], [0.123, 5.124, 2.044], [7.048, 1.426, 2.627], [3.527, 9.137, 2.801], [6.345, 3.053, 11.217], [4.457, 8.396, 4.781], [11.142, 6.976, 6.672], [4.027, 5.462, 8.342], [5.965, 10.83, 6.436], [10.052, 0.673, 8.364], [2.663, 7.987, 7.193], [0.361, 9.869, 6.989], [3.919, 4.508, 3.066], [4.668, 7.588, 10.49], [7.446, 4.423, 9.619], [5.304, 6.262, 5.075], [6.137, 1.898, 5.16], [8.04, 3.776, 4.175], [0.825, 3.166, 4.696], [1.543, 0.476, 6.89], [2.175, 5.488, 5.89], [9.983, 3.664, 11.262], [7.371, 1.685, 8.002], [3.772, 0.45, 6.006], [8.885, 8.033, 2.288], [2.186, 7.218, 11.266], [6.559, 6.997, 8.15], [7.44, 9.312, 3.991], [7.614, 11.131, 1.181], [8.418, 6.58, 5.492], [6.047, 8.242, 1.534], [7.795, 7.643, 10.776], [11.063, 5.158, 4.363], [0.393, 4.949, 8.965], [6.006, 3.559, 2.018], [8.546, 5.019, 1.236], [1.422, 8.295, 4.629], [5.83, 0.265, 11.146], [3.818, 3.551, 6.145], [6.579, 6.435, 3.128], [4.738, 11.055, 4.009], [10.558, 6.647, 11.365], [4.248, 9.911, 11.305], [6.509, 4.355, 6.8], [7.756, 11.021, 10.208]]}}, "run_times": ["melt and quenches on learned NEPs in LAMMPS, and an anneal on PET-MAD-S 1.6, 6 runs (108 to 112 atoms): 2,843 to 5,708 s each on 4 vCPUs (AMD EPYC, Intel Xeon).", "r²SCAN+rVV10 relaxation in VASP, 6 runs (108 to 112 atoms): 394 to 2,591 s each on 16 vCPUs (AMD EPYC, Intel Xeon).", "r²SCAN response to a field in VASP, 3 runs (108 to 112 atoms): 1,970 to 2,398 s each on 16 vCPUs (AMD EPYC).", "r²SCAN response to a field in VASP (again, by damped steps, as the Born charges had missed their sum rule) (108 atoms): 5,261 s on 16 vCPUs (AMD EPYC).", "r²SCAN+rVV10 force constants in VASP, 2 runs (108 to 112 atoms): 778 to 1,195 s each on 16 vCPUs (AMD EPYC).", "r²SCAN+rVV10 elastic constants in VASP, 6 runs (108 to 112 atoms): 825 to 1,753 s each on 16 vCPUs (AMD EPYC).", "HSE06 levels in VASP, 4 runs (108 to 112 atoms): 98 to 268 s each on 16 vCPUs (AMD EPYC, Intel Xeon).", "r²SCAN optical spectrum in VASP, 4 runs (108 to 112 atoms): 414 to 790 s each on 16 vCPUs (AMD EPYC).", "r²SCAN response to a field in VASP (again, by damped steps, as the Born charges had missed their sum rule), with no result: 11,331 s on 16 vCPUs (AMD EPYC).", "r²SCAN response to a field in VASP, with no result: 69 s on 16 vCPUs (AMD EPYC)."]}